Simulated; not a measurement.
{"property": "local vibrational modes of a defect", "host": "zinc-blende ZnSe", "formula": "ZnSe", "defect": "In on a site of Zn paired with Li on a site of Zn", "symbol": "In_Zn–Li_Zn", "charge": "0", "space_group_of_the_host": "F-43m", "series": ["Local modes of Li on a site of Zn paired with another defect, in zinc-blende ZnSe", "Local modes of In_Zn–Li_Zn in zinc-blende ZnSe, by charge", "Local modes of In_Zn–Li_Zn(0) across hosts"], "method": "Every value is calculated by DFT, and not measured, in the plane-wave PAW program VASP 6.6.1, and is in the meta-GGA r²SCAN unless it's under another method's name. The cell has 64 sites, on the lattice of r²SCAN in our DFT code, with a shifted 2×2×2 k-mesh, a cutoff of 500 eV and the PAW files In_d, Li_sv_GW, Se_GW and Zn_GW. Each run began with a rough one in PBEsol. The form and spin that it starts from were the lowest at this charge in HSE06, in a search of many sites, shapes and spins in our DFT code, on an earlier build, in which this charge is stable for some Fermi levels. That leaves out states whose carrier spreads into the host's bands. Such a search misses a lower form in about 4% of cases. r²SCAN relaxed that start, and moved the light atom (Li#1) by ±0.02 Å along three axes. The other force constants began as the perfect supercell's in r²SCAN, with guessed springs for new bonds. Those that a local mode needs were then calculated, by further moves along it, until at least 95% of it lay along calculated moves. That analysis is by our own code. To compare methods, r²SCAN, the screened hybrid HSE06 and the GGAs PBEsol and RPBE were each set to relax the defect in a cell of 64 sites with one k-point, and to move it there along the highest of those modes, up to three (only the highest of a degenerate set), allowing for a small change in their shape. All keep that one lattice. Each method's own would change its values. There is no dispersion term, spin–orbit coupling, temperature or zero-point expansion of the lattice.", "lab_check": "For modes of heavier atoms, r²SCAN passed a check against 45 measured lines in semiconductors, with none in an oxide. It found no mode for one. Its harmonic values of the rest were 2.0% off on average and 9% at worst, and its changes between defects in one host were 8% off, with the right sign in 269 of the 270 that were over 3%. HSE06 was about 2% off, and PBEsol and RPBE 3 to 4% too low. Over both H and heavier atoms, 45 isotope shifts were 4.6% off. Most of the measured lines were read in abstracts, reviews and tables, and no mode in a gap of the host's bands was among them.", "known_error": "No larger cell was tried in this host. In silicon, a cell of this size with this k-mesh mostly gave wavenumbers up to 3% lower than one of 216 sites, and another structure for H beside Pt or Ag. Harder PAW files at 950 eV changed 115 defects' modes by 0.5% on average and 7% at most. Moving every atom changed three defects' by at most 0.2%. A mode near a band's edge can count as local in one cell and not in another, and one can be missed if it's weakly localised, above all in a gap, or if it lies mostly on a displaced neighbour. Under 1,000 cm⁻¹ HSE06's values, which come from its forces, are now and then rough. ", "definitions": "A local mode here lies outside the perfect crystal's phonon bands (over 1% above their top, or in a gap and 2.5% clear of them), and has at least 30% of its kinetic energy on the light atoms and their neighbours. The defect's other atoms may have modes of their own, which are given apart, and only where they were calculated and lie over 2% above the bands. The point group is that of the atoms within about 3 Å of the defect, to 0.05 Å. Modes that it makes degenerate are given as one, at their mean, since the cell's shape and its k-points can split them, and can lower the point group too. Wavenumbers are harmonic unless they're called anharmonic, and are for each element's commonest isotope. Whether a mode shows in infrared absorption or Raman scattering isn't calculated. A light atom's force constants and own wavenumbers are with every other atom held, along its three principal axes, and aren't lines of a spectrum. Its quartiles are those of the wavenumbers among which its kinetic energy along that axis is shared once all atoms move. Inside the host's bands these are rough, since they rest mostly on the perfect crystal's force constants, and are no sharp lines. A small v is a vacancy.", "structure_in_r²SCAN": {"shape": "One In lies on a 4-fold site of Zn, with 4 Se at 2.55 to 2.60 Å. One Li lies on a 4-fold site of Zn, with 4 Se at 2.45 to 2.50 Å. Those two atoms are 4.04 Å apart.", "point_group": "Cs", "atoms_Å": {"Li#1": "0.000 0.000 0.000", "Se#2": "1.386 -1.474 -1.386", "Se#3": "-1.474 1.393 -1.387", "Se#4": "1.387 1.393 1.475", "Se#5": "-1.386 -1.548 1.387", "In#6": "-2.853 -0.061 2.855"}, "largest_force_left_eV/Å": 0.009}, "electrons_in_r²SCAN": {"net_spin_μB": 0, "least_gap_within_one_spin_at_the_k_point_eV": 2.71, "energies_of_other_net_spins_above_it_unrelaxed_with_64_sites_and_one_k_point_eV": {"2 μB": 2.68}}, "top_of_the_host's_phonon_bands_in_r²SCAN": "248 cm⁻¹, from the force constants of a perfect cell of 216 sites. Those lack the long-range field of the longest longitudinal optical waves, which may lie higher, or in a gap. Without that field a gap among the optical bands can also close, and a mode in it then isn't listed.", "local_modes": [{"r²SCAN_wavenumber_cm⁻¹": 403, "degeneracy": 1, "lies": "62% above the host's phonon bands", "shares_of_its_kinetic_energy": {"Li#1": 0.94, "Se#2": 0.03}, "moves_for_a_longest_of_1": {"Li#1": "-0.40 0.86 0.30", "Se#2": "0.03 -0.03 -0.03"}, "changes_of_bonds_with_those_moves": {"Li#1–Se#2": 0.97, "Li#1–Se#3": -0.6, "Li#1–Se#4": -0.47, "Li#1–Se#5": 0.15}, "direction_of_Li#1's_move": "25° from a ⟨111⟩ direction", "isotopes_in_r²SCAN": [{"change": "⁶Li in place of ⁷Li at Li#1", "wavenumber_cm⁻¹": 434, "shift_cm⁻¹": 30.5}], "by_method_with_64_sites_and_one_k_point_cm⁻¹": {"r²SCAN": 405, "HSE06": 413, "PBEsol": 400, "RPBE": 433}, "methods'_range_as_%_of_their_mean": 8.1}, {"r²SCAN_wavenumber_cm⁻¹": 399, "degeneracy": 1, "lies": "60% above the host's phonon bands", "shares_of_its_kinetic_energy": {"Li#1": 0.94, "Se#4": 0.03, "Se#3": 0.03}, "moves_for_a_longest_of_1": {"Li#1": "-0.67 -0.06 -0.74", "Se#4": "0.03 0.03 0.03"}, "changes_of_bonds_with_those_moves": {"Li#1–Se#3": -0.84, "Li#1–Se#4": 0.91}, "direction_of_Li#1's_move": "4° from a ⟨110⟩ direction", "isotopes_in_r²SCAN": [{"change": "⁶Li in place of ⁷Li at Li#1", "wavenumber_cm⁻¹": 429, "shift_cm⁻¹": 30.0}], "by_method_with_64_sites_and_one_k_point_cm⁻¹": {"r²SCAN": 412, "HSE06": 402, "PBEsol": 395, "RPBE": 437}, "methods'_range_as_%_of_their_mean": 10.3}, {"r²SCAN_wavenumber_cm⁻¹": 367, "degeneracy": 1, "lies": "48% above the host's phonon bands", "motion": "It mainly stretches Se#5–Li#1.", "shares_of_its_kinetic_energy": {"Li#1": 0.94, "Se#5": 0.04}, "moves_for_a_longest_of_1": {"Li#1": "0.62 0.50 -0.60", "Se#5": "-0.03 -0.04 0.03"}, "changes_of_bonds_with_those_moves": {"Li#1–Se#2": -0.42, "Li#1–Se#3": -0.27, "Li#1–Se#4": -0.29, "Li#1–Se#5": 1.05}, "direction_of_Li#1's_move": "5° from a ⟨111⟩ direction", "isotopes_in_r²SCAN": [{"change": "⁶Li in place of ⁷Li at Li#1", "wavenumber_cm⁻¹": 395, "shift_cm⁻¹": 27.6}], "by_method_with_64_sites_and_one_k_point_cm⁻¹": {"r²SCAN": 368, "HSE06": 369, "PBEsol": 348, "RPBE": 383}, "methods'_range_as_%_of_their_mean": 9.7}], "light_atoms_in_r²SCAN": [{"atom": "Li#1", "neighbours_Å": {"Se#2": 2.452, "Se#3": 2.457, "Se#4": 2.457, "Se#5": 2.498}, "principal_axes": [{"axis": "0.40 -0.86 -0.30", "force_constant_eV/Å²": 3.97, "own_wavenumber_cm⁻¹": 392, "quartiles_cm⁻¹": [400, 400, 400]}, {"axis": "0.67 0.05 0.74", "force_constant_eV/Å²": 3.86, "own_wavenumber_cm⁻¹": 387, "quartiles_cm⁻¹": [400, 400, 400]}, {"axis": "-0.62 -0.50 0.60", "force_constant_eV/Å²": 3.28, "own_wavenumber_cm⁻¹": 357, "quartiles_cm⁻¹": [370, 370, 370]}]}], "bonds_by_method_with_64_sites_and_one_k_point_Å": {"mean from Li#1 to Se#2, Se#3, Se#4 and Se#5": {"r²SCAN": 2.465, "HSE06": 2.448, "PBEsol": 2.465, "RPBE": 2.424}}, "host_crystal": {"primitive_cell_Å": ["2.8333 -2.8333 0.0000", "-2.8333 0.0000 -2.8333", "2.8333 2.8333 0.0000"], "supercell_matrices": {"64 sites": [[-2, 0, 2], [-2, 0, -2], [-2, -4, -2]]}}, "run_times": ["r²SCAN relaxation, force constants and local modes, in VASP, in the small cell, on a 2×2×2 k-mesh (64 atoms): 2,505 s on 32 vCPUs (AMD EPYC).", "r²SCAN relaxation and displacements, in VASP, in the small cell (64 atoms): 1,252 s on 16 vCPUs (AMD EPYC).", "HSE06 relaxation and displacements, in VASP, in the small cell (64 atoms): 7,999 s on 32 vCPUs (AMD EPYC).", "PBEsol relaxation and displacements, in VASP, in the small cell (64 atoms): 705 s on 16 vCPUs (AMD EPYC).", "RPBE relaxation and displacements, in VASP, in the small cell (64 atoms): 773 s on 16 vCPUs (AMD EPYC).", "r²SCAN single point at another spin, in VASP, in the small cell (64 atoms): 137 s on 32 vCPUs (AMD EPYC)."]}